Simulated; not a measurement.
{"formula": "CsCoBr3", "space_group": "C2/m", "property": "refractive index and optical absorption", "method": {"name": "r²SCAN+U+rVV10 by independent particles, moved to HSE06's gap, without excitons, local fields, phonons or spin–orbit coupling", "program": "dft", "known_error": "We have no test on magnets, and in our tests on 54 other crystals with direct gaps over 1.2 eV, it missed the refractive index measured below the gap by 3% on average."}, "notes": ["In a magnet one shift for all transitions is crude, and those within an ion's own shell, which colour many such crystals, are missing.", "The onsets share the error of HSE06's gap. In our tests on 44 magnetic insulators of 3d metals, HSE06 missed the measured gap, mostly an edge of absorption, by 0.7 eV on average, and was usually too wide.", "The remaining notes are on the crystal's structure and ground state.", "In our tests on five chlorides and bromides, the gap in r²SCAN with a U was up to 1.5 eV too narrow.", "r²SCAN+U+rVV10 can choose the wrong magnetic order, or give one to a crystal that really has none."], "caution": "The crystal's structure or ground state is in some doubt; see the notes after the results.", "structure": {"cell": {"a": 13.504, "b": 7.782, "c": 6.598, "beta": 102.44}, "sites": [["Cs", "4i", 0.1363, 0, 0.2643], ["Co", "4i", 0.4266, 0, 0.1521], ["Br", "4i", 0.3877, 0, 0.7682], ["Br", "8j", 0.1317, 0.2328, 0.747]], "relaxed_in": "r²SCAN+U+rVV10 (U = 2.3 eV on Co)", "starting_structure": "a calculated one from the Alexandria database"}, "values": {"refractive_index_at_long_wavelengths": 1.78, "electronic_permittivity": 3.16, "refractive_index_at_589_nm": 1.82, "refractive_index_at_589_nm_by_polarisation": {"at 48° from c": 1.78, "at 36° from a": 1.81, "along b": 1.86}, "birefringence_at_long_wavelengths": 0.071, "birefringence_at_589_nm": 0.083, "abbe_number": 28, "onset_of_direct_absorption_at_1_per_μm_eV": 4.08, "onset_above_band_gap_eV": 0.19, "onset_of_direct_absorption_at_10_per_μm_eV": 4.34, "direct_absorption_at_589_nm_per_μm": 0, "efficiency_of_an_ideal_solar_cell_0.5_μm_thick_by_direct_absorption_percent": 0.0}, "ground_state": {"method": "r²SCAN+U+rVV10", "program": "dft", "energy_above_hull_meV_per_atom": 34, "magnetic_order": "antiferromagnetic"}, "notes_on_the_results": {"notes": ["Every transition is moved up by 1.00 eV, which makes the least direct gap 3.95 eV, as in HSE06. The band gap in HSE06 is 3.89 eV, and without phonons nothing is absorbed between the two.", "The transition across r²SCAN+U+rVV10's least direct gap is forbidden or nearly so: its Kane energy 2|p|²/m is under 0.01 eV. The first transition at that point whose mean Kane energy is 1 eV or more lies 2.87 eV higher.", "Some polarisation reaches 1 per μm at 3.96 eV, and at 4.12 eV all of them do, a spread of 0.17 eV. The first polarisation lies at 44° from c and the last at 36° from a, 89° apart. In between, the strongest absorption falls back to 1.1 per μm, at 4.05 eV.", "Up to 11 eV, the mean ε₂, smoothed by 0.1 eV, has peaks of 1.2 at 4.5 eV, 1.2 at 5.0 eV, 0.96 at 6.1 eV and 4.1 at 9.6 eV.", "The remaining notes are on the crystal's structure and ground state.", "The crystal's relaxation moved far from the starting structure.", "The crystal's relaxation began in space group P-1 with 10 atoms in the primitive cell, and ended within 0.03 Å of the higher symmetry of space group C2/m.", "The crystal lies 34 meV per atom above another structure of this formula, one built by analogy with a form of CsNiBr₃, in space group P6_3/mmc."]}, "run_times": {"this_property": ["HSE06 single point with band energies (20 atoms, 12 k-points, bands at 7 k-points, spin-polarised): 55 s on 32 vCPUs (Intel Xeon).", "r²SCAN+U+rVV10 single point with independent-particle optics (20 atoms, 60 k-points, 30-point k-mesh for the optics, 230 bands, k·p interpolation between the k-points, spin-polarised): 3.8 min on 16 vCPUs (Intel Xeon).", "r²SCAN+U+rVV10 single point with independent-particle optics (20 atoms, 60 k-points, 1 k-point for the optics, 67 empty bands, spin-polarised): 3.1 min on 16 vCPUs (Intel Xeon).", "Together these used 2.3 vCPU-hours."]}}